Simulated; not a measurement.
{"formula": "BaCaZn2Ge2", "space_group": "P-3m1", "property": "plasma frequency and Fermi velocity", "method": {"name": "r²SCAN", "program": "The DFT code and BoltzTraP2 26.3.1", "known_error": "In our tests on 28 metals, its plasma frequencies missed the measured ones by 13% in the median and were mostly too high, most of all in the magnets Fe and FeSn, at 1.7 and 2.6 times the measured."}, "notes": ["BoltzTraP2 interpolated the bands from 415 irreducible k-points. The sums over the Fermi surface are at 300 K, without spin–orbit coupling. The plasma frequency is Drude's, unscreened. All electrons are taken to have one mean free path λ, which isn't calculated. Correlations that make electrons heavier are left out."], "structure": {"cell": {"a": 4.349, "c": 8.929}, "sites": [["Ba", "1a", 0, 0, 0], ["Ca", "1b", 0, 0, 0.5], ["Zn", "2d", "1/3", "2/3", 0.2829], ["Ge", "2d", "1/3", "2/3", 0.728]], "relaxed_in": "r²SCAN", "starting_structure": "a calculated one from the Open Quantum Materials Database"}, "values": {"plasma_frequency_eV": 1.54, "rms_fermi_velocity_1e5_m_per_s": 3.58, "resistivity_times_mean_free_path_1e-16_ohm_m2": 90.3, "lowest_plasma_frequency_eV": 0.87, "highest_plasma_frequency_eV": 1.78, "resistivity_times_mean_free_path_along_best_axis_1e-16_ohm_m2": 70.8, "resistivity_times_mean_free_path_along_worst_axis_1e-16_ohm_m2": 202}, "ground_state": {"method": "r²SCAN", "program": "dft", "energy_above_hull_meV_per_atom": 0, "magnetic_order": "none"}, "notes_on_the_results": {"notes": ["The plasma frequency is 1.78 eV in the ab plane and 0.87 along c, with a root mean square of 1.54. On their own k-mesh, these sums have 0.17 states per eV and atom at the Fermi level.", "The resistivity times λ is 70.8 × 10⁻¹⁶ Ω m² in the ab plane and 202 along c, with a harmonic mean of 90.3."]}, "run_times": {"this_property": ["r²SCAN single point with band energies, 2 runs (6 atoms, 405 k-points): 17 s (bands at 69 k-points) and 23 s (bands at 192 k-points) on 4 vCPUs (AMD EPYC).", "r²SCAN single point with band energies, 3 runs (6 atoms, 405 k-points): from 10 s to 10 s (both of those: bands at 320 k-points) on 16 vCPUs (AMD EPYC), summing to 30 s.", "BoltzTraP2, band interpolation and Boltzmann transport, 3 runs (6 atoms, 6 bands): from 3 s (69 irreducible k-points) to 5 s (415 irreducible k-points) on 4 vCPUs (AMD EPYC), summing to 12 s.", "Together these used 11 vCPU-minutes."]}}